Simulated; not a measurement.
{"formula": "Zr2Ga", "space_group": "I4/mcm", "property": "relaxed structure and ground state", "method": {"name": "rev-vdW-DF2", "program": "VASP 6.6.1", "in_general": "The crystal is relaxed with density functional theory in VASP, a plane-wave PAW code, using rev-vdW-DF2, a nonlocal van der Waals functional, with spin. DFT starts from a learned potential's guess (PET-MAD or PET-OMat) where that lies near the starting structure, and from the starting structure too where the guess goes far. A few collinear magnetic orders are tried wherever a moment survives, and the relaxation keeps the starting symmetry unless such an order lowers it. All this is at 0 K, for perfectly ordered crystals, without zero-point energy, spin–orbit coupling or a Hubbard U. VASP gives the energies, forces and stresses, and our own optimiser moves the atoms and the cell, with the stress corrected for the finite cutoff."}, "values": {"volume_Å3_per_atom": 20.09, "density_g_per_cm3": 6.95, "formation_energy_eV_per_atom": -0.479, "band_gap_eV": 0.0, "magnetic_order": "none"}, "structure": {"cell": {"a": 6.672, "c": 5.417}, "sites": [["Zr", "8h", 0.1531, 0.6531, 0], ["Ga", "4a", 0, 0, 0.25]], "relaxed_in": "rev-vdW-DF2", "starting_structure": "a measured one from the Crystallography Open Database", "before_relaxation": {"space_group": "I4/mcm", "cell": {"a": 6.708, "c": 5.437}, "sites": [["Zr", "8h", 0.1543, 0.6543, 0], ["Ga", "4a", 0, 0, 0.25]]}}, "measured": ["Measured at an unlisted temperature: a = 6.708 Å and c = 5.437 Å (Havinga et al., Journal of the Less-Common Metals 27, 169, 1972; COD 1524521). The relaxed volume is 1.4% smaller. In the measured cell, the relaxed fractional coordinates put every atom within 0.02 Å of its measured place."], "notes_on_the_results": {"notes": ["Relaxed Zr₂Ga: space group I4/mcm, 6 atoms in the primitive cell, 20.09 Å³ per atom, 6.95 g/cm³", "Neighbours: Zr has 4 Ga at 2.87 Å and 11 Zr (1 at 2.89 and 10 at 3.27 to 3.58 Å). Ga has 2 Ga at 2.71 Å and 8 Zr at 2.87 Å.", "Formation energy: −0.479 eV per atom, from hcp Zr (space group P6_3/mmc) and α-Ga (space group Cmce).", "Magnetism: no moments. No lower state came from starting with parallel spins.", "Band gap (rev-vdW-DF2): none, so it is a metal. The density of states at the Fermi level, averaged over about 0.1 eV, is 0.96 per eV per atom."]}, "run_times": {"this_calculation": ["VASP, rev-vdW-DF2 single point, 4 runs (6 atoms): from 30 s (45 k-points, spin-polarised, light settings) to 57 s (360 k-points) on 16 vCPUs, summing to 2.8 min.", "The learned potential PET-OMat, finite-difference Hessian to precondition DFT's relaxation (6 atoms): 10 s on 4 vCPUs (AMD EPYC).", "VASP, rev-vdW-DF2 relaxation (6 atoms, 192 k-points, 5 steps): 2.1 min on 16 vCPUs (AMD EPYC).", "VASP, rev-vdW-DF2 single point with band energies (6 atoms, 360 k-points, bands at 94 k-points): 65 s on 16 vCPUs (AMD EPYC).", "Together these used 97 vCPU-minutes."]}}